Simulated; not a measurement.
{"formula": "BiCr2TaO8", "space_group": "Cmmm", "property": "band gap", "method": {"name": "HSE06, without phonons or spin–orbit coupling, but for the values that name the coupling", "program": "dft", "known_error": "In our tests on 44 magnetic insulators of 3d metals, HSE06 missed the measured gap, mostly an edge of absorption, by 0.7 eV on average, and was usually too wide."}, "notes": ["Whether the gap is direct is judged in the zone of the magnetic cell, which is twice as large as the crystal's primitive cell and folds its bands.", "HSE06 can hold up moments and open a false gap in a compound that is really a metal, as many with one d electron or a mixed valence are.", "That is with the moments along c, and is only an estimate, since a magnet's band edges may be other states in the two methods.", "The remaining notes are on the crystal's structure and ground state.", "r²SCAN+U can choose the wrong magnetic order, or give one to a crystal that really has none."], "values": {"band_gap_eV": 1.32, "gap_type": "direct", "least_direct_gap_eV": 1.32, "band_gap_with_spin_orbit_eV": 1.36, "sizes_of_the_largest_moments_within_atomic_spheres_μB": {"Cr": 2.44}}, "structure": {"cell": {"a": 6.494, "b": 6.612, "c": 6.325}, "sites": [["Bi", "2a", 0, 0, 0], ["Cr", "4l", 0, 0.5, 0.259], ["Ta", "2d", 0, 0, 0.5], ["O", "4g", 0.3167, 0, 0], ["O", "4h", 0.3047, 0, 0.5], ["O", "8n", 0, 0.201, 0.266]], "relaxed_in": "r²SCAN+U (U = 1 eV on Cr)", "starting_structure": "a calculated one from the Alexandria database"}, "ground_state": {"method": "r²SCAN+U", "program": "dft", "energy_above_hull_meV_per_atom": 116, "band_gap_eV": 0.22, "band_gap_with_spin_orbit_eV": 0.26, "magnetic_order": "antiferromagnetic"}, "notes_on_the_results": {"notes": ["The gap with spin–orbit coupling is HSE06's, plus the 0.04 eV that the coupling adds to the gap in r²SCAN+U on this structure.", "The coupling changes the ground state's gap by at most a third, and on average narrows its direct gaps by under a third of the least one, so the bands are taken not to be inverted by it."]}, "run_times": {"this_property": ["HSE06 single point with band energies, 2 runs (24 atoms, 32 k-points, spin-polarised): 51 s (bands at 3 k-points) and 53 s (bands at 4 k-points) on 16 vCPUs (AMD EPYC)."]}}